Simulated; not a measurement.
{"formula": "ScOCl", "space_group": "Pmmn", "property": "point defect", "of": {"defect": "F on O's site"}, "method": {"name": "r²SCAN+rVV10 supercell at one k-point, searched from several starting structures in PBEsol, corrected for its size, and set against HSE06's band edges", "program": "VASP 6.6.1, with our DFT code for the band edges and the permittivity, and pydefect 0.10.1 for the correction"}, "notes": ["Charges from +1 to −3 were calculated, in a supercell of 48 atoms whose images lie 10.5 Å apart. There, at one mean-value k-point, away from Γ, VASP relaxed 21 defect structures with PBEsol, and then, with r²SCAN+rVV10, the best at each charge that the defect held. A relaxation stops, often at its first step in the second functional, once it is predicted to gain under 4 meV more in the first or 8 meV in the second, and that gain is counted. One that runs out of steps may have up to 50 meV left. The size correction (after Kumagai and Oba) uses a static permittivity of 4.5 to 12.5 by axis.", "The remaining notes are on the crystal's structure and ground state.", "The gap in r²SCAN+rVV10 is typically 20 to 30% too narrow, by our tests."], "caution": "Some of these results are doubtful; see the notes after them.", "structure": {"origin_choice": 2, "cell": {"a": 3.46, "b": 3.941, "c": 8.097}, "sites": [["Sc", "2a", 0.25, 0.25, 0.1162], ["O", "2b", 0.25, 0.75, 0.0384], ["Cl", "2b", 0.25, 0.75, 0.6606]], "relaxed_in": "r²SCAN+rVV10", "starting_structure": "a calculated one from the Materials Cloud three-dimensional crystals database, as copied in the data set Massive Atomic Diversity"}, "values": {"host_band_gap_eV": 6.0, "stable_charges": [1, 0, -1], "further_charges_may_be_stable": true, "transition_levels": [{"charges": "+1/0", "above_valence_band_eV": 4.78, "below_conduction_band_eV": 1.22, "kind": "electron localised at the defect"}, {"charges": "0/-1", "above_valence_band_eV": null, "below_conduction_band_eV": null}], "formation_energy_with_fermi_level_at_valence_band_top_eV": {"+1": -4.07, "0": 0.72, "-1": 6.07}, "formation_energy_with_fermi_level_in_mid_gap_eV": -1.07, "growth_for_these_energies": {"favours_the_defect": "most", "chemical_potentials_from_elements_at_0_K_eV": {"F": -5.73, "O": -6.43}, "in_equilibrium_with": ["solid ScCl₂ from Alexandria", "solid ScOF from the Materials Project"]}, "unpaired_electrons": {"+1": 0, "0": 1, "-1": 0}, "capture_of_a_carrier": {"charge_before": 0, "captures": "hole", "zero_phonon_line_eV": 4.78, "relaxation_energy_eV": 0.82, "mean_phonon_energy_meV": 58, "huang_rhys_factor": 14.2, "classical_barrier_to_nonradiative_capture_eV": 4.8, "emission_peak_if_radiative_eV": 3.96, "emission_width_at_300_K_eV": 0.57}}, "ground_state": {"method": "r²SCAN+rVV10", "program": "our DFT code", "energy_above_hull_meV_per_atom": 18, "magnetic_order": "none"}, "notes_on_the_results": {"notes": ["Aligned by the mean electrostatic potential, HSE06's valence-band top lies 0.55 eV below r²SCAN+rVV10's, and its conduction-band bottom 0.63 eV above r²SCAN+rVV10's, whose gap is 4.81 eV with the supercell's settings. Unless it is said below, a deep level stays put while those edges move, so its depth changes by that edge's shift.", "At the level (+1/0) the electron is localised on a single Sc (one with 2 Cl, 1 F and 3 O neighbours). Its energy is taken from the orbital that it fills, in the distorted cell with that orbital empty, since r²SCAN would spread it out, and moves with the conduction-band bottom from r²SCAN to HSE06. The level (0/−1) isn't settled, since if the localised electron comes out too deep, it comes out too near the conduction band. The crossing (+1/−1) doesn't depend on that, and lies 5.07 eV above the valence-band top.", "At a charge of +1, it has 4 Sc at 2.16 to 2.34 Å, where O had 4 Sc at 2.07 to 2.14 Å. At a charge of −1, it has 3 Sc at 2.13 to 2.57 Å, where O had 4 Sc at 2.07 to 2.14 Å (of which 1 Sc is now 3.73 Å away), and lies 1.5 Å off the site. At a charge of −2, with one unpaired electron and 83% of the atoms' spin on four Sc, it has 2 Sc at 2.10 Å, where O had 4 Sc at 2.07 to 2.14 Å (of which 2 Sc are now 2.61 to 3.75 Å away), and lies 1.6 Å off the site. At a charge of 0 the defect has the localised electron. 74% of its orbital is on one Sc, with 11% on another Sc nearby. The first Sc's 3 bonds to O, of 2.08 Å, lengthen by between 0.07 and 0.18 Å, its bond to F, of 2.34 Å, lengthens by 0.11 Å, and its 2 bonds to Cl, of 2.43 to 2.49 Å, lengthen by between 0.02 and 0.07 Å.", "At a charge of 0 the defect can capture a hole from the valence-band top, which frees 4.78 eV. The atoms then move, by 1.7 amu^½ Å in mass-weighted distance, and give 0.82 eV to phonons, so the emission peaks at 3.96 eV. Of that relaxation, 0.32 eV is the correction for the cell's size, mostly for the ions' polarisation beyond it. The motion and its forces are only those within the cell. By the forces that set off that motion, the phonons' mean energy is 58 meV, and so the Huang–Rhys factor is 14. That makes the band 0.51 eV wide at half its height in the cold, and 0.57 eV at 300 K. The two states' parabolas cross 4.8 eV up, which is the classical barrier to capture without light. Any error in HSE06's gap passes into these energies. Stiff modes rule the phonons' mean energy, so the Huang–Rhys factor is a lower bound. The hole is taken from its band's edge, though by this method it first traps itself in this crystal, by 0.78 eV, which would lower the zero-phonon line by as much. In our tests in GaN, this method's emission peaks were 0.15 to 0.9 eV too low.", "A charge more negative than −1 would be unusual for this defect, and isn't counted. Its last electrons may be trapped on the host's atoms beside it. By this method an electron also traps itself in the perfect crystal, by 0.48 eV, so no more than the rest of its depth binds it to the defect. Whether a charge more negative than −1 is stable isn't known, since that turns on an energy that this method can't give.", "These numbers aren't settled, and are only for information. With the Fermi level at the valence-band top, the formation energy came out at 11.80 eV at a charge of −2 and 18.09 eV at −3. Counted from the valence-band top, the runs put the level (0/−1) at 5.35 eV and the level (−1/−2) at 5.74 eV.", "Cl₂, F₂ and O₂ are taken as no richer than at 1000 K and 1 bar, and all else is at 0 K. With the Fermi level less than 4.07 eV above the valence-band top its energy is below zero, so it would form until it had pushed the Fermi level back.", "The charge 0 is stable by only 0.28 eV, which is within this method's error, so it may not be stable at all. Only the nearest neighbours are listed, so longer bonds may be left out. HSE06 often makes so wide a gap too narrow, by a few tenths of an eV or, in the widest, by over 2 eV, so levels may lie further from one edge or both than is given, and one just inside the true gap may be missed. The edges' error also passes into the formation energies of charged states, and of those with a shallow or localised carrier.", "The remaining notes are on the crystal's structure and ground state.", "The crystal lies 18 meV per atom above another structure of this formula, one built by analogy with a form of YOCl, in space group R-3m."], "on_the_method": {"known_error": "Twenty donors' levels were 0.15 eV from measured ones on average, but the seven deeper than 0.1 eV were 0.4 off and the worst 1.4; formation energies were 0.5 eV off for Schottky and Frenkel pairs, nearly all in halides, and a like calculation of neutral oxygen vacancies was 0.8 eV off."}}, "run_times": {"this_property": ["Our DFT code, r²SCAN single point, 2 runs (6 atoms): 5 s (80 k-points) and 8 s (336 k-points) on 4 vCPUs (AMD EPYC).", "Our DFT code, r²SCAN single point with band energies, 2 runs (6 atoms, 80 k-points): 5 s (bands at 4 k-points) and 9 s (bands at 127 k-points) on 4 vCPUs (AMD EPYC).", "Our DFT code, HSE06 single point with band energies (6 atoms, 64 k-points, bands at 3 k-points): 24 s on 16 vCPUs (Intel Xeon).", "Our DFT code, r²SCAN single point with band energies (6 atoms, 216 k-points, bands at 4 k-points): 6 s on 4 vCPUs (Intel Xeon).", "Our DFT code, r²SCAN DFPT Γ-point phonons, permittivity and Born charges with their ground state (6 atoms, 80 k-points, further k-points of its own for the field's response): 29 s on 4 vCPUs (Intel Xeon).", "pydefect, finite-size charge corrections, 29 runs: 1 to 3 s each on 4 vCPUs, summing to 54 s.", "Its runs, timed or not, include those on the perfect crystal, and any on an element, but not those behind its hull of competing phases."]}}